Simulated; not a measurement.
{"formula": "CdSe", "space_group": "F-43m", "property": "point defect", "of": {"defect": "interstitial Cd"}, "method": {"name": "HSE06 supercell at one k-point, with the atoms held where r²SCAN+rVV10 left them after a search in PBEsol, and corrected for its size", "program": "VASP 6.6.1, with our DFT code for the band gap and the permittivities, and pydefect 0.10.1 for the correction", "known_error": "This sort of defect wasn't checked systematically, but donors' levels deeper than 0.1 eV were 0.3 eV from measured ones on average, and anion vacancies' 0.5 eV."}, "notes": ["Charges from +2 to 0 were calculated, in a supercell of 54 atoms whose images lie 12.9 Å apart. There, at one mean-value k-point, away from Γ, VASP relaxed eight defect structures with PBEsol, and then, with r²SCAN+rVV10, the best at each charge that the defect held. A relaxation stops, often at its first step in the second functional, once it is predicted to gain under 4 meV more in the first or 8 meV in the second, and that gain is counted. One that runs out of steps may have up to 50 meV left. The size correction (after Kumagai and Oba) uses a static permittivity of 9.9.", "Only the nearest neighbours are listed, so longer bonds may be left out.", "A shallow level's depth isn't the hybrid's own, since the model takes its mass and permittivity from the study in r²SCAN."], "caution": "Some of these results are doubtful; see the notes after them.", "values": {"host_band_gap_eV": 1.52, "stable_charges": [2, 1, 0], "further_charges_may_be_stable": true, "transition_levels": [{"charges": "+2/+1", "above_valence_band_eV": 1.46, "below_conduction_band_eV": 0.06, "kind": "shallow donor"}, {"charges": "+1/0", "above_valence_band_eV": 1.51, "below_conduction_band_eV": 0.01, "kind": "shallow donor"}]}, "structure": {"cell": {"a": 6.101}, "sites": [["Cd", "4a", 0, 0, 0], ["Se", "4c", 0.25, 0.25, 0.25]], "relaxed_in": "r²SCAN+rVV10", "starting_structure": "a calculated one from the Materials Project"}, "ground_state": {"method": "r²SCAN+rVV10", "program": "our DFT code", "energy_above_hull_meV_per_atom": 0, "magnetic_order": "none"}, "notes_on_the_results": {"notes": ["VASP then ran HSE06 on four of the defect's structures and on the perfect cell, with the atoms held. Those are the states that were stable in r²SCAN or might become so, and the hybrid hasn't tested any other charge. The valence-band top is the perfect cell's highest level, moved by r²SCAN's step from its k-point to the true top, and the gap of 1.5 eV is HSE06's by our DFT code.", "As the Fermi level rises through the gap, the defect's charge goes from +2 to +1, then 0. (+2/+1) is shallow: no deeper state of its electron was found, and a hydrogen-like model with a calculated band mass of 0.11 free-electron masses binds it by roughly 0.061 eV. (+1/0) is shallow: no deeper state of its electron was found, and a hydrogen-like model with a calculated band mass of 0.11 free-electron masses binds it by roughly 0.015 eV. No negative state was found to be stable in the gap.", "Counting from the valence-band top, the study from r²SCAN+rVV10's energies, in the same gap, has (+2/+1) shallow, about 0.061 eV from the conduction-band bottom by a hydrogen-like model; (+1/0) shallow, about 0.015 eV from the conduction-band bottom by a hydrogen-like model.", "At a charge of +2, it has 4 Se at 2.66 Å and 6 Cd at 3.21 to 3.23 Å.", "No run was made at a negative charge, since the search stops where PBEsol shows no level of the defect's own for more electrons, so such a state isn't ruled out.", "These further numbers aren't settled. Another state at a charge of +1 isn't counted, since a carrier has a wide orbital, which in so small a cell gains too much by exchange with itself. If it is counted, then by HSE06's own states, at +2, +1 and 0, (+2/+1) lies 0.34 eV inside the conduction band. The energy of so spread an electron depends on the cell. At its one k-point, the perfect crystal's lowest empty level lies 1.16 eV above the conduction-band bottom, and the electron gains up to 0.09 eV by exchange with itself.", "The remaining notes are on the crystal's structure and ground state.", "At its size, the gap in r²SCAN+rVV10 is typically 20 to 40% too narrow, by our tests, and can be under half the real one."]}, "run_times": {"this_property": ["Our DFT code, r²SCAN single point, 2 runs (2 atoms): 3 s (6×6×6 k-mesh) and 4 s (9×9×9 k-mesh) on 4 vCPUs (Intel Xeon).", "Our DFT code, r²SCAN single point with band energies, 3 runs (2 atoms): from 3 s (6×6×6 k-mesh, bands at 2 k-points) to 4 s (7×7×7 k-mesh, bands at 4 k-points) on 4 vCPUs, summing to 11 s.", "Our DFT code, HSE06 single point with band energies (2 atoms, 7×7×7 k-mesh, bands at 1 k-point): 12 s on 16 vCPUs (AMD EPYC).", "Our DFT code, r²SCAN DFPT Γ-point phonons, permittivity and Born charges with their ground state (2 atoms, 7×7×7 k-mesh, 10×10×10 k-mesh for the density and further k-points of its own for the field's response): 19 s on 4 vCPUs (AMD EPYC).", "pydefect, finite-size charge corrections, 10 runs: 2 to 4 s each on 4 vCPUs, summing to 26 s.", "Its runs, timed or not, include those on the perfect crystal, and the semilocal search for the defect's structures."]}}